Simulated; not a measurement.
{"formula": "Sc3Zr", "space_group": "Imm2", "property": "magnetic ground state among collinear orders", "method": {"name": "r²SCAN", "program": "dft", "known_error": "On metals with no moment on V to Ni or in an f shell in our tests, it told rightly whether a magnet has a net moment or is an antiferromagnet in 4 of 7, gave moments to 7 of 18 that have no magnetic order, and made weak magnets' moments several times too large. Its competing phases and elements may have used any of our builds. Put on one zero, their energies agreed within 0.13 meV per atom in nine of ten, but about one magnetic run in fifty ended in another state."}, "notes": ["The moments are spins alone, and a site's is that within a sphere whose radius is about 0.4 of its atom's shortest bond.", "A label such as Sc1 counts that element's sites, in the structure's order.", "The polarisation is averaged over about 0.1 eV."], "caution": "Some of these results are doubtful; see the notes after them.", "values": {"magnetic_order": "ferromagnetic", "kind_of_order_is_decided_in_this_method": true, "net_moment_μB_per_formula_unit": 1.04, "magnetisation_T": 0.12, "site_moments_μB": {"Sc1": 0.23, "Sc2": 0.25, "Zr": -0.08}, "spin_polarisation_at_fermi_level_percent": 6, "list_of_orders": [{"order": "parallel spins", "energy_meV_per_magnetic_atom": 0}, {"order": "spins opposed in all of the Zr–Zr pairs at 3.27 Å (no moment on Sc)", "energy_meV_per_magnetic_atom": 9.4}, {"order": "spins opposed in half of the Sc1–Zr pairs at 3.24 Å and all of the Zr–Zr pairs at 3.27 Å (0.1 μB on Sc and 0.2 μB on Zr)", "energy_meV_per_magnetic_atom": 10.6}]}, "structure": {"cell": {"a": 3.273, "b": 10.348, "c": 5.745}, "sites": [["Sc", "2a", 0, 0, 0], ["Sc", "4d", 0, 0.2497, 0.3244], ["Zr", "2b", 0, 0.5, 0.9884]], "relaxed_in": "r²SCAN", "starting_structure": "a calculated one from the Alexandria database"}, "ground_state": {"method": "r²SCAN", "program": "dft", "energy_above_hull_meV_per_atom": 19}, "notes_on_the_results": {"notes": ["By their coarse meshes of k-points, the list's energies can be several meV off.", "DFT often gives a metal weak moments that the real one lacks, so this one's may not be real.", "This is the lowest state found from 11 collinear starts. The list's distances and energies, per Sc, are from rougher runs with fewer k-points, on the structure relaxed from parallel spins. With the two compared states relaxed and with the full k-points, the best other state lies 8.5 meV per Sc higher. The list leaves out the state without moments, which lies at +13.9."]}}